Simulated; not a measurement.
{"material": "amorphous Zr₄₂Ta₃₀Ca₂₀Mg₈", "family": "amorphous metals", "design": {"base": "Zr", "second": "Ta", "second_percent": 30, "third": "Ca", "third_percent": 20, "fourth": "Mg", "fourth_percent": 8}, "nominal_atomic_percent": {"Ca": 20.0, "Mg": 8.0, "Ta": 30.0, "Zr": 42.0}, "method": "One cell of this glass, which learned potentials quenched from the melt and DFT then relaxed. One cell's values scatter about the glass's. So fast a quench leaves more disorder than a real glass has, and the composition may really crystallise or unmix. VASP then calculated the cells in r²SCAN at one k-point, without spin. A cell counts as relaxed if no force is over 0.15 eV/Å. For the moduli, our DFT code relaxed the atoms of this cell further, to a tolerance of 0.01 eV/Å, in r²SCAN at one k-point, at VASP's volume and with spin treated as in VASP. Atoms moved by up to 0.80 Å, so the moduli are of a slightly different structure from the other values'. Our DFT code then relaxed the atoms again under each of six strains, at ±1%. A cell gives no moduli if an atom then moves by over 0.15 Å. One k-point is coarse for a metal, so a finer mesh could move the moduli either way. The moduli are Voigt's averages, an upper bound. Neighbours are counted within the mean of their solid-angle shells, and their means are over the atoms. The mean bond length averages each kind of bond's median. The formation energy is from the elements' crystals and molecules, whose runs had their own cutoff and k-meshes, with no correction.", "check_against_measurements": {"summary": "Against measurements on amorphous metals, this method's mean error, and its root-mean-square error in a change, were: density 3% high and 9% (31 cases); Young's modulus 9% low and 17% (58 cases, and 2 with no value). Over amorphous materials of all sorts, they were 1% high and 2% for 50 bond lengths, and 1% high and 13% for 53 coordination numbers. No formation energy or thermal conductivity was compared. Magnetisations were compared almost only for alloys rich in Fe, Co and Ni. The spins start parallel, so a dilute alloy can keep a moment here and really be no ferromagnet, as Co₄₅Y₅₅ did, with 0.12 T. Moduli for which DFT relaxed the atoms under strain, as here, weren't compared with measurements. In those that were, a learned potential proposed how the atoms shift, which relaxes them less fully, and so gives stiffer values. So this record's method is probably further below measured moduli, on average, than that comparison shows.", "properties": {"density": {"bar": "missed, with an error in a change of 9%, against a bar of 5.5% and 80% for predicting no change", "least_change_taken_as_resolved": "10%"}, "Young's modulus": {"bar": "unchecked", "least_change_taken_as_resolved": "22%"}}}, "caution": "Some of these results are doubtful; see the notes after them.", "atoms_in_the_cell": {"Ca": 20, "Mg": 8, "Ta": 30, "Zr": 42}, "density_g_per_cm3": 6.847, "youngs_modulus_gpa": 46.978, "mean_coordination": 12.02, "mean_bond_length_angstrom": 3.239, "formation_energy_ev_per_atom": 0.289, "bulk_modulus_gpa": 55.083, "shear_modulus_gpa": 17.298, "failures": [], "structure_from_the_learned_potential": {"cubic_cell_side_angstrom": 13.638, "positions_angstrom": {"Ca": [[2.982, 8.212, 2.024], [11.514, 7.764, 11.239], [13.532, 5.295, 1.407], [13.081, 2.811, 12.167], [5.79, 3.701, 12.55], [10.216, 4.81, 10.081], [0.463, 5.486, 9.946], [2.633, 1.638, 11.658], [8.315, 6.674, 12.838], [0.51, 8.763, 13.146], [11.971, 1.929, 2.202], [12.975, 12.224, 8.154], [6.732, 5.259, 9.5], [1.341, 12.495, 0.145], [12.006, 11.099, 1.645], [3.405, 4.05, 9.223], [9.598, 3.017, 13.319], [3.934, 7.002, 11.957], [3.578, 4.212, 1.521], [10.847, 7.903, 1.639]], "Mg": [[1.449, 1.87, 1.266], [7.224, 4.566, 1.724], [3.704, 10.148, 13.153], [8.746, 3.141, 7.652], [4.291, 0.567, 0.78], [0.343, 13.385, 3.288], [3.896, 11.431, 2.236], [10.135, 4.821, 2.797]], "Ta": [[9.141, 12.995, 1.322], [8.649, 1.876, 2.861], [9.152, 7.551, 8.388], [7.862, 10.632, 8.306], [7.996, 1.065, 5.426], [3.731, 5.501, 6.43], [4.271, 11.437, 5.165], [4.132, 12.464, 11.422], [11.873, 6.868, 7.754], [13.442, 13.438, 10.881], [2.64, 10.309, 7.488], [12.219, 10.964, 11.202], [7.771, 9.427, 1.33], [5.461, 9.506, 6.933], [6.035, 7.466, 1.378], [9.985, 12.103, 10.032], [5.905, 0.654, 11.995], [1.157, 2.844, 4.068], [1.187, 4.004, 6.572], [8.757, 0.015, 12.247], [0.093, 9.589, 6.462], [6.622, 8.401, 9.293], [7.064, 11.729, 5.798], [1.662, 10.707, 4.256], [8.266, 8.988, 6.087], [5.037, 12.106, 7.959], [3.745, 3.375, 4.74], [8.914, 9.356, 10.516], [5.29, 0.423, 5.86], [7.165, 1.226, 0.688]], "Zr": [[13.192, 1.487, 5.842], [9.503, 10.766, 12.903], [6.07, 9.452, 3.794], [6.468, 12.004, 0.137], [0.133, 8.351, 3.874], [11.506, 13.329, 12.879], [3.745, 7.555, 8.454], [8.177, 7.293, 3.5], [7.855, 2.084, 10.447], [11.09, 8.415, 5.383], [7.646, 4.124, 4.708], [11.996, 3.828, 7.631], [9.883, 11.611, 6.499], [7.77, 13.62, 8.197], [1.958, 5.674, 4.169], [3.206, 0.545, 3.737], [1.013, 6.88, 6.857], [10.458, 2.818, 5.071], [4.319, 10.064, 9.964], [5.854, 2.172, 3.314], [9.663, 5.802, 6.188], [1.815, 12.732, 6.056], [12.433, 11.306, 4.799], [10.306, 13.431, 4.117], [0.491, 8.869, 9.213], [6.956, 11.874, 10.679], [10.623, 0.852, 7.281], [5.21, 6.0, 3.799], [2.414, 13.061, 9.082], [6.667, 12.894, 3.169], [10.884, 1.318, 10.237], [5.815, 3.127, 6.85], [1.525, 11.023, 10.931], [6.494, 9.214, 12.369], [12.645, 5.157, 4.931], [6.496, 6.693, 6.557], [3.266, 8.371, 5.283], [2.894, 1.758, 6.93], [11.128, 9.656, 8.441], [9.12, 10.552, 3.553], [5.105, 1.072, 9.243], [0.251, 1.821, 8.867]]}}, "structure_relaxed_by_dft": {"cubic_cell_side_angstrom": 13.549, "positions_angstrom": {"Ca": [[2.8, 8.227, 2.012], [11.509, 7.805, 11.293], [13.386, 5.271, 1.337], [13.021, 2.976, 12.132], [5.952, 3.707, 12.418], [10.22, 4.79, 10.062], [0.457, 5.414, 9.947], [2.789, 1.826, 11.636], [8.458, 6.573, 12.941], [0.575, 8.749, 12.992], [11.87, 2.015, 2.326], [12.878, 12.293, 8.227], [6.786, 5.202, 9.485], [1.428, 12.234, 0.125], [11.988, 10.946, 1.663], [3.389, 4.091, 9.123], [9.619, 3.002, 13.301], [3.764, 6.792, 11.953], [3.424, 4.042, 1.431], [10.877, 7.812, 1.751]], "Mg": [[1.224, 1.658, 1.081], [7.103, 4.607, 1.746], [3.738, 10.0, 12.99], [8.631, 3.173, 7.583], [4.256, 0.484, 0.751], [0.275, 13.267, 3.175], [3.809, 11.365, 2.191], [10.007, 4.784, 2.787]], "Ta": [[9.108, 12.801, 1.351], [8.544, 1.882, 2.818], [9.177, 7.548, 8.18], [7.698, 10.547, 8.211], [7.838, 1.043, 5.298], [3.754, 5.556, 6.269], [4.132, 11.371, 5.131], [4.13, 12.441, 11.325], [11.924, 7.028, 7.731], [0.099, 13.546, 11.036], [2.572, 10.185, 7.551], [12.033, 11.311, 11.305], [7.806, 9.32, 1.257], [5.319, 9.369, 6.771], [5.932, 7.577, 1.287], [9.776, 12.031, 9.898], [6.029, 0.572, 11.959], [1.156, 2.833, 3.956], [1.16, 3.873, 6.515], [8.839, 13.378, 12.302], [0.034, 9.557, 6.568], [6.564, 8.274, 9.048], [6.934, 11.596, 5.714], [1.476, 10.619, 4.14], [8.101, 8.923, 5.956], [5.047, 11.989, 7.908], [3.689, 3.391, 4.654], [8.802, 9.07, 10.366], [5.233, 0.396, 5.77], [7.108, 1.128, 0.723]], "Zr": [[13.135, 1.381, 5.824], [9.453, 10.555, 12.775], [5.95, 9.467, 3.683], [6.386, 11.733, 0.206], [0.065, 8.203, 4.04], [11.639, 13.52, 13.105], [3.74, 7.451, 8.477], [8.097, 7.238, 3.423], [8.118, 1.81, 10.401], [10.927, 8.564, 5.463], [7.423, 4.252, 4.696], [11.933, 3.792, 7.535], [9.807, 11.485, 6.505], [7.654, 13.524, 8.001], [1.796, 5.682, 4.092], [3.119, 0.627, 3.629], [1.044, 6.746, 6.842], [10.294, 2.795, 5.057], [4.303, 10.007, 9.89], [5.773, 2.196, 3.259], [9.678, 5.838, 6.078], [1.773, 12.594, 6.024], [12.307, 11.397, 4.856], [10.155, 13.348, 4.088], [0.638, 8.549, 9.209], [6.924, 11.742, 10.631], [10.525, 0.903, 7.281], [5.117, 6.118, 3.683], [2.567, 13.059, 9.01], [6.545, 12.825, 3.111], [11.109, 1.134, 10.172], [5.722, 3.122, 6.739], [1.388, 10.949, 10.523], [6.484, 8.943, 12.146], [12.552, 5.105, 4.911], [6.522, 6.589, 6.488], [3.06, 8.335, 5.212], [2.938, 1.739, 6.891], [11.165, 9.691, 8.605], [8.98, 10.537, 3.573], [5.2, 1.151, 9.169], [0.325, 1.884, 8.839]]}}, "notes_on_the_results": {"known_limit": "A later test found that the cells of amorphous Zr₄₂Ta₃₀Ca₂₀Mg₈ have partly unmixed. On average, Ca is 45% of the atoms in a cell's richer half and 2% in the other, where a random mix would give about 27% and 13%. The means over the cells may therefore depend on their size, and needn't be a uniform film's."}, "run_times": ["tight r²SCAN relaxation in our DFT code, 6 runs (100 atoms): 61 to 219 s each on 16 vCPUs (AMD EPYC, Intel Xeon).", "r²SCAN relaxations in our DFT code at a strain of each sign, 29 runs (100 atoms): 79 to 402 s each on 16 vCPUs (AMD EPYC, Intel Xeon)."]}